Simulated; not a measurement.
{"formula": "NaGaF4", "space_group": "Pbcn", "property": "electric field gradients and quadrupole couplings", "method": {"name": "r²SCAN", "program": "dft", "known_error": "In our tests on 74 crystals, 83 quadrupole couplings of various elements lay typically 10% from the measured ones, and within 25% four times in five, though small ones can be far off."}, "notes": ["The gradients are for atoms at rest. Vzz is the tensor's principal value of largest size. A coupling is the size of eQVzz/h, for the isotope's tabulated quadrupole moment Q (Stone, IAEA, INDC(NDS)-0833, 2021). A site's number counts its element's sites in the structure's order.", "The remaining notes are on the crystal's structure and ground state.", "The gap of a halide in r²SCAN is typically 25 to 35% too narrow, by our tests."], "values": {"sites": {"Na": {"Vzz_1e21_V_per_m2": 1.71, "asymmetry": 0.61, "isotope": "23Na", "quadrupole_coupling_size_MHz": 4.29, "highest_NQR_line_MHz": 2.27}, "Ga": {"Vzz_1e21_V_per_m2": -9.45, "asymmetry": 0.06, "Vzz_axis": "towards a neighbouring F", "isotope": "69Ga", "quadrupole_coupling_size_MHz": 39.1, "highest_NQR_line_MHz": 19.5}, "F1": {"Vzz_1e21_V_per_m2": 11.1, "asymmetry": 0.16}, "F2": {"Vzz_1e21_V_per_m2": 11.6, "asymmetry": 0.29}}}, "structure": {"cell": {"a": 4.854, "b": 5.517, "c": 10.967}, "sites": [["Na", "4a", 0, 0, 0], ["Ga", "4c", 0, 0.3433, 0.25], ["F", "8d", 0.1582, 0.3278, 0.1], ["F", "8d", 0.2467, 0.0851, 0.3094]], "relaxed_in": "r²SCAN", "starting_structure": "a guess, made by putting other elements into another crystal's structure, and relaxing or resizing it with learned potentials"}, "ground_state": {"method": "r²SCAN", "program": "dft", "energy_above_hull_meV_per_atom": 0, "magnetic_order": "none"}, "notes_on_the_results": {"notes": ["Among the atoms of Ga, Vzz lies along 2 different directions.", "By Löwdin's projections, Ga's p orbital along the axis of Vzz holds 0.37 electrons, and the two across it 0.36 each on average. These counts move charge from anions to cations, so they compare only between sites with like neighbours, and to about 0.03 electron. In our tests an imbalance of under 0.2 electron followed the gradient poorly."]}, "run_times": {"this_property": ["r²SCAN single point with electric field gradients (24 atoms, 144 k-points): 3 s on 16 vCPUs (AMD EPYC).", "r²SCAN single point (24 atoms, 144 k-points): 11 s on 16 vCPUs (Intel Xeon).", "Together these used 3.7 vCPU-minutes."]}}